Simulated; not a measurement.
{"material": "amorphous Cu₂₅Nb₁₈.₈Ni₁₈.₈Ti₁₈.₈Zr₁₈.₈", "nominal_atomic_percent": {"Cu": 25.0, "Nb": 18.8, "Ni": 18.8, "Ti": 18.8, "Zr": 18.8}, "how_its_cells_were_made": "The learned potential PET-MAD-S 1.6 cooled 6 melts of about 101 atoms (starting temperature 1900 to 2200 K) at 15 to 17 K/ps, with its pressure corrected to DFT's, to 45% of their starting temperature, and then to 300 K in a few ps. VASP, in r²SCAN at one k-point, without spin, then relaxed each glass's atoms and volume at 0 K. So fast a quench leaves more disorder than a real glass has, and the composition may really crystallise or unmix.", "cell": "Number 4 of 6. One cell's values scatter about the glass's.", "atoms_in_the_cell": {"Cu": 25, "Nb": 19, "Ni": 19, "Ti": 19, "Zr": 19}, "structure": {"method": "A learned potential's quench, relaxed in r²SCAN by VASP.", "cubic_cell_side_angstrom": 11.683, "positions_angstrom": {"Cu": [[5.27, 7.91, 7.99], [8.64, 10.28, 1.98], [6.67, 1.44, 5.16], [11.66, 9.3, 11.03], [8.59, 4.62, 7.82], [10.2, 4.06, 0.2], [10.8, 9.01, 1.76], [6.26, 5.69, 7.96], [7.05, 11.09, 0.2], [5.37, 4.53, 0.2], [6.69, 3.77, 6.6], [10.52, 0.02, 10.24], [6.78, 9.3, 3.1], [8.21, 7.53, 10.93], [8.42, 5.29, 10.17], [7.96, 10.74, 4.7], [0.38, 10.21, 3.58], [2.82, 10.95, 3.19], [2.32, 8.7, 4.07], [11.57, 8.91, 5.52], [7.79, 3.43, 11.48], [9.05, 10.08, 8.76], [9.87, 0.58, 7.87], [9.24, 4.06, 5.47], [6.88, 3.23, 1.92]], "Nb": [[2.55, 0.09, 7.81], [3.11, 1.95, 9.89], [0.08, 7.14, 3.45], [6.49, 9.5, 9.73], [8.07, 6.32, 5.57], [6.87, 6.67, 3.42], [9.36, 8.53, 4.02], [0.46, 1.48, 8.74], [11.61, 11.34, 1.02], [3.36, 6.1, 8.61], [0.34, 4.92, 5.03], [9.71, 2.74, 9.62], [0.68, 4.52, 1.94], [7.75, 0.59, 9.66], [4.81, 11.51, 9.88], [0.51, 1.96, 11.62], [10.12, 0.2, 3.4], [4.99, 10.56, 1.64], [2.82, 3.21, 1.08]], "Ni": [[10.26, 8.02, 9.5], [0.96, 5.31, 7.65], [2.72, 5.03, 6.05], [2.91, 1.1, 5.3], [5.02, 10.36, 7.47], [10.74, 2.5, 2.08], [10.57, 5.47, 9.17], [3.85, 4.27, 10.16], [4.7, 8.27, 3.8], [6.72, 8.66, 0.65], [4.38, 3.95, 7.7], [4.63, 3.26, 5.31], [11.01, 2.73, 4.43], [7.91, 2.05, 7.68], [8.69, 2.4, 3.4], [8.75, 7.69, 1.72], [9.04, 8.98, 6.44], [10.21, 10.94, 5.76], [3.85, 8.53, 6.1]], "Ti": [[9.23, 9.72, 11.32], [4.95, 7.45, 1.55], [7.41, 11.07, 7.13], [9.14, 1.51, 5.66], [7.4, 5.79, 0.95], [7.11, 0.53, 2.77], [3.02, 9.1, 8.31], [10.92, 3.52, 7.33], [1.77, 7.3, 6.31], [2.0, 10.45, 5.68], [6.62, 8.6, 5.8], [2.87, 0.38, 0.68], [2.54, 3.47, 4.2], [5.72, 6.67, 10.38], [1.73, 11.02, 10.28], [6.87, 3.88, 4.2], [2.23, 2.9, 7.12], [4.78, 4.7, 2.59], [0.29, 1.0, 5.95]], "Zr": [[9.58, 5.04, 2.95], [4.48, 1.62, 3.17], [5.13, 1.45, 7.28], [11.63, 10.01, 8.02], [1.89, 9.05, 1.41], [2.83, 6.09, 0.15], [10.73, 6.7, 0.22], [3.89, 8.9, 10.99], [5.51, 1.71, 0.27], [10.58, 6.73, 6.84], [0.99, 4.24, 10.06], [6.28, 3.47, 9.42], [5.0, 10.74, 4.86], [1.19, 1.36, 3.01], [4.97, 5.97, 5.67], [9.06, 1.33, 0.62], [1.01, 7.35, 9.49], [2.71, 6.25, 3.4], [8.09, 7.46, 8.34]]}}, "density": {"method": "The volume that VASP's r²SCAN gave after the learned potential's quench.", "known_error": "Against 31 measured amorphous metals it was 3% high on average, and its root-mean-square error in a change was 9%.", "g_per_cm3": 7.41}, "resistivity": {"method": "Calculated by the Kubo–Greenwood formula, in r²SCAN without spin, by our plane-wave PAW DFT code, at 500 eV on a shifted 3×3×3 mesh. The formula's delta function is broadened to a half-width of 0.1 eV at 1/e of its height. The conductivity is averaged over the axes. The structure is VASP's relaxed one, with no thermal motion, so the temperature enters only by the Fermi function. Spin–orbit coupling, localisation beyond the cell, and a real sample's impurities, voids and surfaces are left out.", "known_error": "It narrowly missed our bar on 93 measured amorphous metals with under 40% of Mn, Fe and Co. It was about 10% low on average, and the root-mean-square error of the logarithm was 26% (32% among films), against 53% for one constant. By a split made afterwards, the 71 that are based on transition metals give 21% against 28%, with 83% of clearly different pairs in the right order, where our bar is 85%. All ten that measure over 300 µΩ cm came out at 0.4 to 0.7 of that. Only one of the 93 held nitrogen, and none was a boride or phosphide of an early transition metal.", "at_300_k_microohm_cm": 148.0, "at_other_broadenings_microohm_cm": {"0.05 eV": 152.0, "0.2 eV": 142.0, "0.4 eV": 142.0}, "notes_on_the_results": {"cautions": ["Among the checked alloys that were calculated at 100 to 200 µΩ cm, one constant did as well as this method (22%), so a small difference from another such alloy may not be real."]}}, "density_of_states": {"method": "Our sums over the same levels, in r²SCAN without spin, by our plane-wave PAW DFT code, each broadened by exp(−x²/s²) with s = 0.15 eV, and counting both spins.", "known_error": "It wasn't checked against measurements. A measured Sommerfeld coefficient is larger than the bare one, by the electrons' coupling to vibrations and spins.", "at_the_fermi_level_per_ev_and_atom": 0.89}, "run_times": ["r²SCAN ground state and Kubo–Greenwood sums in our DFT code (101 atoms): 393 s on 16 vCPUs (AMD EPYC)."]}